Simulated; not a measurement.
{"formula": "HfCo6As4", "space_group": "P-6m2", "property": "relaxed structure and formation energy", "method": {"name": "r²SCAN", "program": "dft", "known_error": "On magnetic metals in our tests, it missed measured formation enthalpies by 0.08 eV per atom and volumes by 2% on average. Its competing phases and elements may have used any of our builds. Put on one zero, their energies agreed within 0.13 meV per atom in nine of ten, but about one magnetic run in fifty ended in another state."}, "notes": ["A learned potential took the relaxation's first steps, and DFT finished it. No distortion of lower symmetry was looked for, except any that an order of spins or orbitals brings, so the crystal may be unstable against one.", "The values with spin–orbit coupling rest on a further run, with no atom moved and the spins started along c. All the others leave it out.", "The hull is built from a list of measured and predicted phases of these elements, in the same method. Most of those were relaxed by a learned potential and then loosely by DFT, which in a few left the potential's cell as it was.", "In our tests the cohesive energies of 22 transition metals missed by 0.4 eV per atom on average, and a compound carries its elements' errors in proportion.", "The states at the Fermi level are averaged over about 0.1 eV.", "A label such as Co1 counts that element's sites, in the structure's order.", "Our list of phases has no other structure of this formula, so none was compared.", "r²SCAN puts the magnetic metals Cr, Fe and Co too low in energy beside many of their compounds, so one that has been made can seem unstable, most of all where that element is among its competing phases. In our tests, the formation energies of CoSb, Co₂P, Zr₂Co, HfCo₂, FeGe, FeSi and Cr₃Si lay about 0.1 to 0.2 eV per atom above measured ones, but those of Pt's alloys with Cr or Fe (CrPt₃, FePt, FePt₃ and Fe₃Pt) lay about as far below.", "r²SCAN can give a metal moments that are too large, or that the real one lacks, and can choose the wrong order."], "caution": "Some of these results are doubtful; see the notes after them.", "structure": {"cell": {"a": 6.758, "c": 3.597}, "sites": [["Hf", "1a", 0, 0, 0], ["Co", "3j", 0.5331, 0.4669, 0], ["Co", "3k", 0.1991, 0.8009, 0.5], ["As", "1c", "1/3", "2/3", 0], ["As", "3k", 0.8135, 0.1865, 0.5]], "relaxed_in": "r²SCAN", "before_relaxation": {"source": "a calculated one from the Alexandria database", "space_group": "P-6m2", "cell": {"a": 6.791, "c": 3.584}, "sites": [["Hf", "1a", 0, 0, 0], ["Co", "3j", 0.5341, 0.4659, 0], ["Co", "3k", 0.1976, 0.8024, 0.5], ["As", "1c", "1/3", "2/3", 0], ["As", "3k", 0.8119, 0.1881, 0.5]]}}, "values": {"formation_energy_eV_per_atom": -0.261, "energy_above_hull_meV_per_atom": 75, "cohesive_energy_eV_per_atom": 4.46, "band_gap_eV": 0.0, "states_at_fermi_level_per_eV_per_atom": 0.32, "unenhanced_sommerfeld_coefficient_mJ_per_K2_per_mol_of_atoms": 0.76, "density_g_per_cm3": 9.71, "volume_Å3_per_atom": 12.93, "magnetic_order": "antiferromagnetic", "kind_of_order_is_decided_in_this_method": false, "net_moment_μB_per_formula_unit": 0.0, "formation_energy_with_spin_orbit_eV_per_atom": -0.26, "band_gap_with_spin_orbit_eV": 0.0, "states_at_fermi_level_with_spin_orbit_per_eV_per_atom": 0.33, "dimensions_of_bonding": 3, "is_polar": false, "nearest_neighbours_Å": {"Co–As": 2.26, "Hf–As": 2.83}, "neighbours": {"Hf": "6 As at 2.83 Å, 6 Co at 2.94 Å and 2 Hf at 3.60 Å [HfAs₆ trigonal prism; 6 more Co at 3.40 Å]", "Co1": "5 As (1 at 2.34 and 4 at 2.44 Å) and 6 Co (2 at 2.71 and 4 at 2.74 Å)", "Co2": "4 As (2 at 2.26 and 2 at 2.39 Å), 6 Co (2 at 2.72 and 4 at 2.74 Å) and 2 Hf at 2.94 Å [CoAs₄ tetrahedron, angles 98 to 114°]", "As1": "9 Co (3 at 2.34 and 6 at 2.39 Å)", "As2": "6 Co (2 at 2.26 and 4 at 2.44 Å) and 2 Hf at 2.83 Å"}, "lowest_mixture_of_other_formulas": [{"formula": "CoAs2", "space_group": "P2_1/c", "share_of_atoms": 0.409, "formation_energy_eV_per_atom": -0.277, "structure_is_from": "the Materials Project"}, {"formula": "Co", "share_of_atoms": 0.318}, {"formula": "HfCoAs", "space_group": "F-43m", "share_of_atoms": 0.273, "formation_energy_eV_per_atom": -0.818, "structure_is_from": "Alexandria"}], "energy_above_that_mixture_meV_per_atom": 75}, "notes_on_the_results": {"notes": ["Through its 6 As, Hf shares faces with 2 Hf, edges with 12 Co, and corners with 12 Co. Through its 5 As, Co1 shares edges with 2 Hf and 8 Co, and corners with 4 Hf and 12 Co (Co–As–Co 120 to 135°). Through its 4 As, Co2 shares edges with 2 Hf and 6 Co, and corners with 14 Co (Co–As–Co 98 to 142°).", "The formation energy is relative to hcp Hf, ferromagnetic fcc Co (lower in r²SCAN than its usual form) and black As (not its usual form).", "The relaxed crystal is itself among the listed phases, one from Alexandria.", "The magnetic order is undecided, since the lowest states are too close to rank with confidence.", "In its magnetic order, a distortion shifts atoms by up to 0.02 Å, which is averaged out in the structure that is given."]}, "run_times": {"relaxation_and_ground_state": ["The learned potential PET-OMat, first guess at the structure, which DFT may not use (11 atoms): 10 s on 4 vCPUs (AMD EPYC).", "r²SCAN single point, 10 runs (11 atoms): from 15 s (270 k-points, light settings) to 58 s (270 k-points, spin-polarised, light settings) on 4 vCPUs, summing to 6.6 min.", "r²SCAN single point, 9 runs (spin-polarised): from 19 s (11 atoms, 896 k-points) to 1.9 min (22 atoms, 448 k-points) on 16 vCPUs (AMD EPYC), summing to 7.5 min.", "r²SCAN relaxation, 2 runs (spin-polarised, 5 steps): 27 s (11 atoms, 396 k-points) and 55 s (22 atoms, 162 k-points) on 16 vCPUs (AMD EPYC).", "r²SCAN single point (11 atoms, 270 k-points, spin-polarised, light settings): 5.8 min on 4 vCPUs (AMD EPYC).", "r²SCAN single point (11 atoms, 270 k-points, spin-polarised, light settings): 4.4 min on 16 vCPUs (AMD EPYC).", "r²SCAN single point with band energies (22 atoms, 448 k-points, bands at 167 k-points, spin-polarised): 2.3 min on 16 vCPUs (AMD EPYC).", "r²SCAN single point with density of states (22 atoms, 72 k-points, 576-point k-mesh for the density of states, spin-polarised): 69 s on 16 vCPUs (AMD EPYC).", "r²SCAN+SOC single point with density of states (22 atoms, 72 k-points, 576-point k-mesh for the density of states): 2.9 min on 16 vCPUs (AMD EPYC).", "Together these used 6.0 vCPU-hours."]}}